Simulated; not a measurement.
{"formula": "Sr2NiRhGa4", "space_group": "Amm2", "property": "orbital make-up of the electronic states", "method": {"name": "r²SCAN, with Löwdin's projections of the states", "program": "our DFT code", "known_error": "In our tests on 61 crystals, our DFT code and VASP agreed within 0.05 eV on a centre and 1 point on a share nine times in ten, but another choice of orbitals often changes a share by 10 to 60% of itself, and typically moves a centre by 0.1 eV, or by 0.3 for an early metal's d and 0.7 for a metal's p."}, "notes": ["Our DFT code projects the states on free atoms' orbitals, made orthogonal by Löwdin's method, and our own script averages over energy, so counts and shares are approximate.", "A shell's centre is the mean energy of the middle 80% of its filled states, over all its element's atoms, and its marks are the means around their 10% and 90% points. Its count includes its share of the bonds, so a formally empty shell has one too.", "Energies are from the Fermi level, and states are counted down to −12 eV, or −17 for Ga 4s and Ga 4p. A shell may have gaps between its marks, so its centre is a mean and needn't be a level. Weight in a distant band can pull a mark far out, and the centre too.", "Densities of states are of both spins, and are converged to about 5%, except beside narrow peaks and in dips. Those at the Fermi level are averaged over about 0.1 eV, so beside a steep edge they take in its tail.", "The rest of the states lies in shells that aren't named, such as most elements' outer s, or in no orbital, as between the atoms. Most metals' empty p shells aren't projected on, so their neighbours' counts and shares take in part of that weight.", "The empty d shell of Sr is projected on for the shares, and not for the counts.", "The d shell of Sr is wide enough to take in part of the neighbours' states, so its weight at the Fermi level can be too high."], "structure": {"cell": {"a": 7.197, "b": 4.103, "c": 11.208}, "sites": [["Sr", "2a", 0, 0, 0], ["Sr", "2b", 0.5, 0, 0.0997], ["Ni", "2a", 0, 0, 0.2678], ["Rh", "2b", 0.5, 0, 0.8304], ["Ga", "4c", 0.1823, 0, 0.7251], ["Ga", "4c", 0.3, 0, 0.3692]], "relaxed_in": "r²SCAN", "starting_structure": "a calculated one from the Open Quantum Materials Database"}, "values": {"filled_shells": {"Ni 3d": {"electrons_per_atom": 8.9, "centre_eV": -1.82, "lower_mark_eV": -2.9, "upper_mark_eV": -0.9}, "Rh 4d": {"electrons_per_atom": 8.6, "centre_eV": -2.4, "lower_mark_eV": -4.2, "upper_mark_eV": -1.1}, "Ga 4s": {"electrons_per_atom": 1.2, "centre_eV": -6.42, "lower_mark_eV": -9.0, "upper_mark_eV": -2.1}, "Ga 4p": {"electrons_per_atom": 2.4, "centre_eV": -2.73, "lower_mark_eV": -6.8, "upper_mark_eV": -0.4}}, "states_at_the_fermi_level_per_eV_per_atom": 0.46, "mean_states_per_eV_per_atom_in_ranges_from_the_fermi_level": {"−1.5 to 0 eV": 0.64, "−0.3 to 0 eV": 0.53, "0 to 0.3 eV": 0.41, "0 to 1.5 eV": 0.39}, "shares_at_the_fermi_level_percent": {"Ga 4p": 43, "Sr 4d": 21, "Rh 4d": 14, "Ni 3d": 13, "Ga 4s": 4, "the rest": 6}, "states_at_the_fermi_level_per_eV_per_atom_of_its_element": {"Sr 4d": 0.38, "Ni 3d": 0.46, "Rh 4d": 0.5, "Ga 4s": 0.041, "Ga 4p": 0.4}}, "ground_state": {"method": "r²SCAN", "program": "our DFT code", "energy_above_hull_meV_per_atom": 41, "magnetic_order": "none"}, "notes_on_the_results": {"notes": ["Within 1.5 eV of the Fermi level the density of states, per eV and atom and averaged over about 0.1 eV, is highest (0.77) at −1.05 eV. Within 1.5 eV of the Fermi level it is lowest (0.31) at the upper end of that range."]}, "run_times": {"this_property": ["Our DFT code, r²SCAN single point with density of states, 2 runs (8 atoms, 405 k-points, 2,601-point k-mesh for the density of states): 49 to 63 s each on 16 vCPUs (AMD EPYC).", "Of these, the runs added for the analysis of the shells (methods run: r²SCAN) used 13 vCPU-minutes.", "Of these, the runs added for the analysis of the Fermi level (methods run: r²SCAN) used 17 vCPU-minutes.", "A calculation may also rest on runs that weren't added for it."]}}